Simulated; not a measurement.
{"formula": "Cs3ZnI5", "space_group": "Pnma", "property": "spin–orbit splittings at the band edges", "method": {"name": "r²SCAN with spin–orbit coupling", "program": "dft", "known_error": "In our tests on 11 semiconductors with no atom heavier than tellurium, r²SCAN's split-off energies were typically 5% under the measured ones (in Carrier and Wei, arXiv:cond-mat/0403409), while its gaps are usually too narrow, and its spin splittings have had only one test against measurement (Sakano et al., arXiv:1205.3005)."}, "notes": ["The bands, and so the gap, were made self-consistent with spin–orbit coupling, with no atom moved.", "The crystal has an inversion, which with time reversal keeps every level twofold, so no band's spins are split.", "The remaining notes are on the crystal's structure and ground state.", "The gap of a halide in r²SCAN+rVV10 is typically 25 to 35% too narrow, by our tests.", "With spin–orbit coupling a gap in r²SCAN+rVV10 is usually too narrow, so it needn't be nearer the real one than the gap without."], "caution": "The crystal's structure or ground state is in some doubt; see the notes after the results.", "structure": {"cell": {"a": 9.877, "b": 11.583, "c": 14.497}, "sites": [["Cs", "4c", 0.0843, 0.25, 0.0478], ["Cs", "8d", 0.0774, 0.0123, 0.3269], ["Zn", "4c", 0.1865, 0.25, 0.6055], ["I", "4c", 0.1374, 0.25, 0.7824], ["I", "4c", 0.325, 0.25, 0.2642], ["I", "4c", 0.4638, 0.25, 0.9923], ["I", "8d", 0.1904, 0.5588, 0.0625]], "relaxed_in": "r²SCAN+rVV10", "starting_structure": "a measured one from the Crystallography Open Database"}, "values": {"r²SCAN_gap_without_the_coupling_eV": 3.74, "r²SCAN_gap_with_the_coupling_eV": 3.49, "valence_top_at": "Γ", "conduction_bottom_at": "Γ", "valence_spin_splitting_meV": 0, "valence_spin_splitting_coefficient_α_eV_Å": 0, "conduction_spin_splitting_meV": 0, "conduction_spin_splitting_coefficient_α_eV_Å": 0}, "measured": ["Measured: optical gap 4.33 eV (zero-dimensional halide with isolated ZnI4 tetrahedra, diffuse reflectance)."], "ground_state": {"method": "r²SCAN+rVV10", "program": "dft", "energy_above_hull_meV_per_atom": 0, "magnetic_order": "none"}, "notes_on_the_results": {"notes": ["Without the coupling, neither edge is a threefold level that lies clear of the other bands, so no split-off energy is given.", "The remaining notes are on the crystal's structure and ground state.", "Learned potentials relaxed some other structures of this formula and put them higher, and DFT didn't calculate them, so one may still be lower.", "The ground state's band edges weren't searched for again with spin–orbit coupling, so its gap with that may be too wide."]}, "run_times": {"this_property": ["r²SCAN single point (36 atoms, 8 k-points): 46 s on 4 vCPUs (Intel Xeon).", "r²SCAN single point (36 atoms, 24 k-points): 41 s on 16 vCPUs (Intel Xeon).", "r²SCAN single point with band energies, 2 runs (36 atoms, 8 k-points): 17 s (bands at 4 k-points) and 62 s (bands at 33 k-points) on 16 vCPUs (Intel Xeon).", "r²SCAN+SOC single point with band energies (36 atoms, 8 k-points, with a search for the band edges over many further k-points): 2.0 min on 16 vCPUs (Intel Xeon).", "Together these used 68 vCPU-minutes."]}}